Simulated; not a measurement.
{"conductor": "NiSi (MnP type)", "space_group": "Pnma", "boundary": "(120) twin boundary", "disorientation_deg": 36, "series": ["The resistance of grain boundaries in NiSi (MnP type): twins by 180° about the boundary's normal", "The resistance of the (120) twin boundary in MnP type conductors"], "method": "Landauer transmission at zero bias between two semi-infinite perfect crystals, from plane-wave PAW DFT in our DFT code, in r²SCAN, PBEsol and LAK (the meta-GGA of Lebeda, Aschebrock and Kümmel), all on one structure. The junction's potential comes from a slab of 277 atoms, with about 15 Å or more of each crystal, k-points that span 57 Å or more, Fermi–Dirac occupations at 300 K and no search for lower electronic states. Each crystal's potential comes from a bulk run of its own. The plane waves fade out smoothly around 480 eV in r²SCAN, 360 eV in PBEsol and 570 eV in LAK. The conductance per area, G, is averaged over the electrons' energies at 300 K, with the atoms at rest, and is summed over 427 inequivalent k-points in r²SCAN, which the program refined. With G₁ and G₂ the perfect crystals' ballistic conductances, the specific resistance is 1/G − (1/G₁ + 1/G₂)/2, a formula that takes the arriving electrons' directions to be randomised. 1 fΩ m² is 10⁻¹⁵ Ω m². In r²SCAN, PBEsol and LAK we left out the program's second self-consistent run, at 300 K and on refined k-points.", "structure_found_by": "The clean boundary is flat, ordered and at 0 K. 3,602 trials on interatomic potentials, ranked by the learned potential PET-MAD, proposed its forms, at the crystal's own composition. r²SCAN relaxed the best in a periodic bicrystal, whose boundaries are about 13 Å apart, and this is the lowest that ended soundly, or the simplest that ties with it. It was then set between two perfect crystals at r²SCAN's lattice, which were held at the offset of that bicrystal's grains, and r²SCAN relaxed the 25 Å between them again, in a slab with about 7 Å or more of each.", "tests": "On 15 ordered grain boundaries in 11 conductors, 25 Å of each crystal in the slab changed the resistance by at most 0.5%. Relaxing a region about 10 Å thicker around each of those boundaries changed its resistance by at most 2%. As a second code, SIESTA with TBtrans repeated 200 of our smaller ordered boundaries in PBEsol, on the same structures and by the same formula. Of those, 95 had a guest, and 183 were drawn at random. It gave no result on 2 more. Our DFT code's whole resistance differed from SIESTA's by a median 1.3%, and by at most 20%.", "lab_check": "We found no usable measurement of the resistance of a boundary or fault in such a compound. On elemental metals' clean boundaries this method missed its lab check, as in earlier studies, since real polycrystals resisted up to several times as much.", "results": {"r²SCAN": {"specific_resistance_fOhm_m2": 1.77, "conductance_per_fOhm_m2": 0.2887, "perfect_crystal's_ballistic_conductance_per_fOhm_m2": 0.591, "percent_of_channels_reflected": 51.2, "program's_estimate_of_the_k_sum's_error_in_the_conductance_percent": 0.7}, "PBEsol": {"specific_resistance_fOhm_m2": 1.73, "conductance_per_fOhm_m2": 0.2952, "perfect_crystal's_ballistic_conductance_per_fOhm_m2": 0.603, "percent_of_channels_reflected": 51.0, "program's_estimate_of_the_k_sum's_error_in_the_conductance_percent": 0.6}, "LAK": {"specific_resistance_fOhm_m2": 1.79, "conductance_per_fOhm_m2": 0.2856, "perfect_crystal's_ballistic_conductance_per_fOhm_m2": 0.586, "percent_of_channels_reflected": 51.2, "program's_estimate_of_the_k_sum's_error_in_the_conductance_percent": 0.8}}, "range_across_methods_as_percent_of_their_mean": 3.6, "resistivity_that_one_such_boundary_across_a_line_every_10_nm_would_add_uOhm_cm": {"r²SCAN": 17.7, "PBEsol": 17.3, "LAK": 17.9}, "copper_calculated_likewise": {"boundary": "Σ5 (210)[001] symmetric tilt boundary", "specific_resistance_fOhm_m2": {"r²SCAN": 0.142, "PBEsol": 0.14, "LAK": 0.146}, "this_boundary's_over_that": {"r²SCAN": 12, "PBEsol": 12, "LAK": 12}}, "the_boundary": {"about": "In r²SCAN, for the clean boundary in the periodic bicrystal. A bond joins unlike atoms within 2.94 Å. An atom is disturbed if its neighbours lie, as a root mean square, over a tenth of the shortest bond from their places in either grain.", "lattice_constants_A": [5.111, 3.345, 5.569], "energy_J_m2": 1.195, "excess_volume_A3_per_A2": 0.03, "repeat's_area_A2": 59.9, "the_boundary's_plane_is": "no mirror or glide plane", "disturbed_atoms_per_nm2": 45.1, "net_bonds_missing_per_nm2": 6.7, "shortest_distances_A": {"bicrystal": {"Ni–Ni": 2.35, "Ni–Si": 2.22, "Si–Si": 2.5}, "bulk": {"Ni–Ni": 2.64, "Ni–Si": 2.26, "Si–Si": 2.65}}}, "its_electrons": {"method": "r²SCAN", "percent_reflected_at_0.15_eV_below_the_Fermi_level_at_it_and_0.15_eV_above": [53, 51, 52], "least_and_most_Bader_charge_e": {"between_the_crystals": {"Si": [0.3, 0.63], "Ni": [-0.7, -0.41]}, "in_the_lower_crystal": {"Si": 0.53, "Ni": -0.53}}}, "structure": {"repeat_in_the_plane_A": [[5.5689, 0.0, 0.0], [0.0, 10.7553, 0.0]], "lower_crystal": {"fills_the_heights_below_A": 0.408, "vectors_A": [[5.5689, 0.0, 0.0], [0.0, 10.7553, 0.0], [0.0, 4.8576, 1.5894]], "atoms_A": [["Ni", 3.45, -0.42, 3.451], ["Ni", 0.665, 1.414, 5.811], ["Ni", 1.346, 3.843, 6.605], ["Ni", 4.13, 2.009, 4.246], ["Si", 0.078, 0.411, 3.723], ["Si", 2.862, 0.583, 5.539], ["Si", 4.718, 3.012, 6.333], ["Si", 1.934, 2.84, 4.518]]}, "atoms_between_A": [["Si", 0.08, 1.452, 0.542], ["Si", 2.859, 7.523, 0.768], ["Ni", 0.665, 8.357, 1.048], ["Ni", 4.133, 3.047, 1.064], ["Si", 1.935, 3.874, 1.331], ["Si", 4.718, 9.958, 1.574], ["Ni", 1.346, 0.032, 1.847], ["Ni", 3.448, 5.475, 1.853], ["Si", 0.07, 6.302, 2.12], ["Si", 2.87, 1.625, 2.367], ["Ni", 0.67, 2.454, 2.634], ["Ni", 4.133, 7.91, 2.647], ["Si", 1.942, 8.749, 2.929], ["Si", 4.715, 4.047, 3.153], ["Ni", 1.346, 4.876, 3.41], ["Ni", 3.455, 10.344, 3.469], ["Si", 0.087, 0.425, 3.745], ["Si", 2.863, 6.47, 3.928], ["Ni", 0.665, 7.306, 4.19], ["Ni", 4.131, 2.014, 4.261], ["Si", 1.929, 2.844, 4.53], ["Si", 4.739, 8.91, 4.723], ["Ni", 1.354, 9.75, 5.031], ["Ni", 3.456, 4.432, 5.046], ["Si", 0.086, 5.259, 5.298], ["Si", 2.867, 0.609, 5.581], ["Ni", 0.673, 1.43, 5.848], ["Ni", 4.132, 6.86, 5.803], ["Si", 1.943, 7.67, 6.059], ["Si", 4.718, 3.017, 6.366], ["Ni", 3.447, 9.295, 6.575], ["Ni", 1.347, 3.849, 6.623], ["Si", 0.053, 10.145, 6.898], ["Si", 2.871, 5.443, 7.126], ["Ni", 0.665, 6.261, 7.366], ["Ni", 4.138, 0.983, 7.486], ["Si", 1.939, 1.845, 7.761], ["Si", 4.683, 7.845, 7.887], ["Ni", 1.333, 8.679, 8.087], ["Ni", 3.475, 3.431, 8.247], ["Si", 0.114, 4.252, 8.542], ["Si", 2.821, 10.258, 8.649], ["Ni", 0.698, 0.377, 8.995], ["Ni", 4.127, 5.834, 9.012], ["Si", 1.9, 6.662, 9.265], ["Si", 4.771, 2.046, 9.566], ["Ni", 3.395, 8.23, 9.793], ["Ni", 1.385, 2.842, 9.89], ["Si", 0.028, 9.037, 9.937], ["Ni", 4.179, 10.735, 10.357], ["Si", 2.934, 4.481, 10.443], ["Ni", 0.683, 5.273, 10.596], ["Si", 2.121, 0.724, 10.797], ["Si", 4.594, 6.768, 11.186], ["Ni", 1.172, 7.679, 11.319], ["Ni", 3.501, 2.44, 11.463], ["Si", 0.016, 3.396, 11.691], ["Ni", 0.58, 10.221, 11.797], ["Si", 3.016, 8.808, 12.01], ["Si", 1.87, 5.822, 12.451], ["Ni", 1.321, 1.831, 12.556], ["Ni", 4.045, 4.937, 12.584], ["Si", 4.27, 0.42, 12.623], ["Si", 5.275, 8.559, 13.029], ["Ni", 2.274, 10.361, 13.419], ["Si", 2.674, 3.293, 13.525], ["Ni", 4.817, 2.509, 13.755], ["Ni", 1.666, 7.7, 13.838], ["Si", 3.783, 6.756, 14.063], ["Si", 0.666, 0.786, 14.419], ["Ni", 2.055, 5.261, 14.618], ["Si", 5.392, 4.573, 14.689], ["Ni", 4.176, 0.072, 14.884], ["Si", 2.776, 9.087, 15.212], ["Ni", 1.353, 2.898, 15.351], ["Ni", 4.974, 8.278, 15.36], ["Si", 3.555, 2.111, 15.655], ["Si", 0.889, 6.707, 15.893], ["Ni", 4.223, 5.878, 16.195], ["Ni", 2.081, 0.423, 16.208], ["Si", 5.534, 10.288, 16.544], ["Si", 2.667, 4.301, 16.674], ["Ni", 4.868, 3.49, 16.945], ["Ni", 1.467, 8.719, 17.074], ["Si", 3.684, 7.899, 17.281], ["Si", 0.829, 1.885, 17.448], ["Ni", 4.21, 1.023, 17.707], ["Ni", 2.119, 6.319, 17.815], ["Si", 5.491, 5.498, 18.063], ["Si", 2.728, 10.183, 18.289], ["Ni", 1.43, 3.896, 18.575], ["Ni", 4.909, 9.338, 18.613], ["Si", 3.631, 3.059, 18.828], ["Si", 0.848, 7.723, 19.119], ["Ni", 4.225, 6.912, 19.379], ["Ni", 2.109, 1.473, 19.351], ["Si", 5.483, 0.65, 19.61], ["Si", 2.699, 5.312, 19.887], ["Ni", 4.896, 4.48, 20.14], ["Ni", 1.432, 9.794, 20.161], ["Si", 3.615, 8.957, 20.465], ["Si", 0.849, 2.89, 20.66], ["Ni", 4.22, 2.059, 20.93], ["Ni", 2.12, 7.354, 20.994], ["Si", 5.491, 6.519, 21.255], ["Si", 2.697, 0.468, 21.447], ["Ni", 4.898, 10.39, 21.723], ["Ni", 1.438, 4.925, 21.779], ["Si", 3.637, 4.095, 22.032], ["Si", 0.844, 8.794, 22.26], ["Ni", 4.221, 7.955, 22.54], ["Ni", 2.114, 2.501, 22.55], ["Si", 5.485, 1.672, 22.82], ["Si", 2.714, 6.351, 23.067], ["Ni", 4.904, 5.521, 23.333], ["Ni", 1.437, 0.079, 23.343], ["Si", 3.634, 10.002, 23.615], ["Si", 0.848, 3.919, 23.855], ["Ni", 4.221, 3.094, 24.12], ["Ni", 2.119, 8.402, 24.143], ["Si", 5.495, 7.569, 24.42], ["Si", 2.705, 1.5, 24.644], ["Ni", 4.903, 0.666, 24.91], ["Ni", 1.44, 5.967, 24.94], ["Si", 3.637, 5.135, 25.218]], "upper_crystal": {"fills_the_heights_above_A": 25.324, "vectors_A": [[-5.5689, 0.0, 0.0], [0.0, -10.7553, 0.0], [0.0, -4.8576, 1.5894]], "atoms_A": [["Ni", 2.119, 11.176, 16.197], ["Ni", 4.904, 9.341, 18.557], ["Ni", 4.223, 6.913, 19.351], ["Ni", 1.439, 8.747, 16.992], ["Si", 5.491, 10.344, 16.469], ["Si", 2.707, 10.173, 18.285], ["Si", 0.851, 7.744, 19.079], ["Si", 3.635, 7.915, 17.264]]}}, "run_times": ["r²SCAN relaxation between two leads, in our DFT code (195 atoms): 345 s on 32 vCPUs (AMD EPYC).", "r²SCAN transmission in our DFT code, in which at least one calculation stopped for want of memory: 1,170 s on 32 vCPUs (AMD EPYC).", "r²SCAN transmission in our DFT code (277 atoms): 342 s on one H100.", "PBEsol transmission in our DFT code, in which at least one calculation stopped for want of memory (277 atoms): 465 s on 32 vCPUs (AMD EPYC).", "PBEsol transmission in our DFT code (277 atoms): 212 s on one H100.", "LAK transmission in our DFT code, in which at least one calculation stopped for want of memory: 136 s on 32 vCPUs (AMD EPYC).", "LAK transmission in our DFT code (277 atoms): 569 s on one H100."]}